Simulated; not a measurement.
{"formula": "MgNi2Si", "space_group": "Pnma", "property": "plasma frequency and Fermi velocity", "method": {"name": "r²SCAN", "program": "The DFT code and BoltzTraP2 26.3.1", "known_error": "In our tests on 28 metals, its plasma frequencies missed the measured ones by 13% in the median and were mostly too high, most of all in the magnets Fe and FeSn, at 1.7 and 2.6 times the measured."}, "notes": ["BoltzTraP2 interpolated the bands from 427 irreducible k-points. The sums over the Fermi surface are at 300 K, without spin–orbit coupling. The plasma frequency is Drude's, unscreened. All electrons are taken to have one mean free path λ, which isn't calculated. Correlations that make electrons heavier are left out."], "caution": "The crystal's structure or ground state is in some doubt; see the notes after the results.", "values": {"plasma_frequency_eV": 3.58, "rms_fermi_velocity_1e5_m_per_s": 4.24, "resistivity_times_mean_free_path_1e-16_ohm_m2": 17.1, "lowest_plasma_frequency_eV": 2.82, "highest_plasma_frequency_eV": 4.05, "resistivity_times_mean_free_path_along_best_axis_1e-16_ohm_m2": 13.8, "resistivity_times_mean_free_path_along_worst_axis_1e-16_ohm_m2": 27.2}, "structure": {"cell": {"a": 6.626, "b": 6.368, "c": 4.959}, "sites": [["Mg", "4c", 0.0254, 0.25, 0.1315], ["Ni", "8d", 0.1716, 0.0555, 0.6029], ["Si", "4c", 0.3794, 0.25, 0.8717]], "relaxed_in": "r²SCAN", "starting_structure": "a calculated one from the Alexandria database"}, "ground_state": {"method": "r²SCAN", "program": "dft", "energy_above_hull_meV_per_atom": 88, "magnetic_order": "none"}, "notes_on_the_results": {"notes": ["The plasma frequency is 4.05 eV along b, 3.74 along c and 2.82 along a, with a root mean square of 3.58. On their own k-mesh, these sums have 0.36 states per eV and atom at the Fermi level.", "The resistivity times λ is 13.8 × 10⁻¹⁶ Ω m² along b, 15.1 along c and 27.2 along a, with a harmonic mean of 17.1.", "The remaining notes are on the crystal's structure and ground state.", "Another structure of this formula, one built by analogy with a form of CaNi₂Si, in space group P6_3/mmc, lies 5 meV per atom below the crystal."]}, "run_times": {"this_property": ["r²SCAN single point with band energies, 5 runs (16 atoms, 210 k-points): from 8 s (bands at 176 k-points) to 27 s (bands at 320 k-points) on 16 vCPUs, summing to 71 s.", "BoltzTraP2, band interpolation and Boltzmann transport, 3 runs (16 atoms, 6 bands): from 3 s (72 irreducible k-points) to 4 s (427 irreducible k-points) on 4 vCPUs (AMD EPYC), summing to 10 s.", "Together these used 20 vCPU-minutes."]}}